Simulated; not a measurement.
{"formula": "ScNi6Cu6", "space_group": "Immm", "property": "Bader charges", "method": {"name": "r²SCAN, with Bader's analysis of the density", "program": "our DFT code", "known_error": "In our tests on over 100 crystals, our DFT code's and VASP's mean charges of an element differed by 0.01 e in the median, and by about 0.3 e at most, in perchlorates, where our DFT code's match a calculation with all the electrons."}, "notes": ["Sites are numbered by element in the order of the structure's list, and are given only where an element's atoms differ by 0.05 e or more.", "A Bader charge is not an oxidation state: in a salt it's usually smaller, and in an alloy it also counts how the atoms share the space.", "Our own script averages the atoms' charges, and gives any maximum of the density on a bond between two like atoms of a non-metal or metalloid to those atoms.", "Electrons between the atoms, as in an electride, count as an atom's unless the density has a maximum there."], "structure": {"cell": {"a": 4.646, "b": 8.154, "c": 8.158}, "sites": [["Sc", "2a", 0, 0, 0], ["Ni", "4j", 0.5, 0, 0.2181], ["Ni", "8k", 0.25, 0.25, 0.25], ["Cu", "4g", 0, 0.3527, 0], ["Cu", "4h", 0, 0.2867, 0.5], ["Cu", "4i", 0, 0, 0.3492]], "relaxed_in": "r²SCAN", "starting_structure": "a calculated one from the Alexandria database"}, "values": {"mean_charges_e": {"Sc": 1.71, "Ni": -0.24, "Cu": -0.04}, "charges_of_unlike_sites_e": {"Cu1": 0.01, "Cu2": -0.15, "Cu3": 0.01}, "mean_basin_volumes_Å3": {"Sc": 10.8, "Ni": 11.9, "Cu": 12.1}}, "ground_state": {"method": "r²SCAN", "program": "our DFT code", "energy_above_hull_meV_per_atom": 63, "magnetic_order": "none"}, "run_times": {"this_property": ["Our DFT code, r²SCAN single point with Bader charges (13 atoms, 576 k-points): 33 s on 16 vCPUs (Intel Xeon)."]}}